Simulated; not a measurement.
{"formula": "V5Fe6Al", "space_group": "Immm", "property": "magnetic ground state among collinear orders", "method": {"name": "r²SCAN", "program": "dft", "known_error": "On metals of V to Ni other than oxides and halides in our tests, it told rightly whether a magnet has a net moment or is an antiferromagnet in 82 of 96, made strong magnets' net moments 14% too large on average, and gave moments to 13 of 22 that have no magnetic order. Its competing phases and elements may have used any of our builds. Put on one zero, their energies agreed within 0.13 meV per atom in nine of ten, but about one magnetic run in fifty ended in another state."}, "notes": ["The moments are spins alone, and a site's is that within a sphere whose radius is about 0.4 of its atom's shortest bond.", "A label such as V1 counts that element's sites, in the structure's order.", "Moments that are too large can reverse the polarisation's sign, as they do in iron.", "r²SCAN puts the magnetic metals Cr, Fe and Co too low in energy beside many of their compounds, so one that has been made can seem unstable, most of all where that element is among its competing phases.", "In our tests r²SCAN made most magnetic metals' net moments too large, a few by over half. A weak moment can be several times too large, and even a large one may not be real."], "caution": "Some of these results are doubtful; see the notes after them.", "structure": {"cell": {"a": 4.149, "b": 5.857, "c": 12.375}, "sites": [["V", "2a", 0, 0, 0], ["V", "4i", 0, 0, 0.3372], ["V", "4j", 0.5, 0, 0.1676], ["Fe", "4h", 0, 0.2596, 0.5], ["Fe", "8l", 0, 0.2452, 0.1704], ["Al", "2d", 0.5, 0, 0.5]], "relaxed_in": "r²SCAN", "starting_structure": "a calculated one from the Alexandria database"}, "values": {"magnetic_order": "ferrimagnetic", "kind_of_order_is_decided_in_this_method": true, "net_moment_μB_per_formula_unit": 4.9, "magnetisation_T": 0.38, "site_moments_μB": {"V1": -1.3, "V2": -1.31, "V3": -1.4, "Fe1": 2.24, "Fe2": 2.28, "Al": -0.06}, "spin_polarisation_at_fermi_level_percent": -18, "list_of_orders": [{"order": "the ground state's order (spins opposed in all of the Fe2–V3 pairs at 2.50 Å, all of the Fe1–V1 pairs at 2.51 Å, all of the Fe1–V3 pairs at 2.51 Å and none of the Fe1–Fe1 pairs at 2.82 Å)", "energy_meV_per_magnetic_atom": 0}, {"order": "spins opposed in 3/4 of the Fe2–V3 pairs at 2.50 Å, all of the Fe1–V1 pairs at 2.51 Å, all of the Fe1–V3 pairs at 2.51 Å and none of the Fe1–Fe1 pairs at 2.82 Å", "energy_meV_per_magnetic_atom": 34}, {"order": "spins opposed in none of the Fe2–V3 pairs at 2.50 Å, all of the Fe1–V1 pairs at 2.51 Å, all of the Fe1–V3 pairs at 2.51 Å and none of the Fe1–Fe1 pairs at 2.82 Å (0.7 to 1.2 μB on V)", "energy_meV_per_magnetic_atom": 53}]}, "ground_state": {"method": "r²SCAN", "program": "dft", "energy_above_hull_meV_per_atom": 71}, "notes_on_the_results": {"notes": ["By their coarse meshes of k-points, the list's energies can be several meV off.", "The polarisation is averaged over about 0.1 eV, and is negative since it favours the minority spin.", "Spins are opposed in all of the Fe2–V3 pairs at 2.50 Å and in all of the Fe1–V1 pairs at 2.51 Å.", "This is the lowest state found from 88 collinear starts. The list's distances and energies, per V or Fe atom, are from rougher runs with fewer k-points, on the structure relaxed from parallel spins. Some spins of a parallel start turned over by themselves, so there is no relaxed parallel state to compare with. The list leaves out further states, from +64 up."]}}